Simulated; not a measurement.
{"material": "amorphous Ca₅₀Si₅₀ oxynitride with 48% N", "family": "silicate glasses and oxynitrides", "design": {"base": "Si", "second": "Ca", "second_percent": 50, "third": null, "third_percent": 0, "fourth": null, "fourth_percent": 0, "nitrogen": 48}, "nominal_atomic_percent": {"Ca": 22.63, "N": 26.28, "O": 28.47, "Si": 22.63}, "method": "One cell of this glass, which learned potentials quenched from the melt and DFT then relaxed. One cell's values scatter about the glass's. Springs kept the hot anions from pairing. So fast a quench leaves more disorder than a real glass has, and the composition may really crystallise or unmix. VASP then calculated the cells in r²SCAN+rVV10 at one k-point, without spin. A cell counts as relaxed if no force is over 0.15 eV/Å. A learned potential proposes how the ions follow a strain or a field, and directions in which it slides are pinned. That can leave one cell's modulus a fifth too high. The moduli are Voigt's averages, an upper bound. Neighbours are counted within 1.32 times the cation's usual distance to its three nearest anions, and their means are over the cations. The mean bond length averages each kind of bond's median. The formation energy is from the elements' crystals and molecules, whose runs had their own cutoff and k-meshes, with no correction. The electrons' responses are plain r²SCAN's. The spectrum is of independent electrons on a finer mesh, with the empty bands raised by HSE06's shift. Tauc's line is fitted where α is 30,000 to 200,000 per cm, and no gap is given where it ends well below the cells' lowest transitions. The index is at 633 nm, from ε∞ in a finite field, with that spectrum's dispersion.", "check_against_measurements": {"summary": "Against measurements on dense films and bulk glasses of oxides and oxynitrides, this method's mean error, and its root-mean-square error in a change, were: density 1% low and 5% (45 cases); Young's modulus 18% low and 21% (29 cases); index 1% high and 3% (34 cases); dielectric constant κ 3% low and 37% (76 cases); Tauc gap 13% low and 23% (31 cases, and 1 with no value). Over amorphous materials of all sorts, they were 1% high and 2% for 50 bond lengths, and 1% high and 13% for 53 coordination numbers. No formation energy or thermal conductivity was compared.", "properties": {"density": {"bar": "met", "least_change_taken_as_resolved": "12%"}, "Young's modulus": {"bar": "missed, with an error in a change of 21% (23% among films), against a bar of 11% and 64% for predicting no change", "least_change_taken_as_resolved": "26%"}, "refractive index": {"bar": "missed, with an error in a change of 4.1% among films, against a bar of 3.5% and 19% for predicting no change", "least_change_taken_as_resolved": "7%"}, "dielectric constant κ": {"bar": "missed, with an error in a change of 37% (45% among films), against a bar of 15% and 90% for predicting no change", "least_change_taken_as_resolved": "45%"}, "Tauc gap": {"bar": "missed, with an error in a change of 23%, against a bar of 9% and 39% for predicting no change", "least_change_taken_as_resolved": "26%"}, "mean bond length": {"bar": "missed, with an error in a change of 2.7% among films, against a bar of 2% and 22% for predicting no change", "least_change_taken_as_resolved": "4%"}, "mean coordination number": {"bar": "missed, with an error in a change of 13% (15% among films), against a bar of 10% and 69% for predicting no change", "least_change_taken_as_resolved": "17%"}}}, "atoms_in_the_cell": {"Ca": 22, "N": 26, "O": 27, "Si": 22}, "density_g_per_cm3": 2.972, "youngs_modulus_gpa": 110.039, "mean_coordination": 4.955, "mean_bond_length_angstrom": 2.145, "formation_energy_ev_per_atom": -2.281, "static_dielectric_constant": 12.326, "refractive_index": 1.875, "tauc_gap_ev": 4.923, "bulk_modulus_gpa": 90.702, "shear_modulus_gpa": 42.394, "electronic_dielectric_constant": 3.415, "hse06_gap_between_levels_at_gamma_ev": 4.215, "failures": [], "structure_from_the_learned_potential": {"cubic_cell_side_angstrom": 10.877, "positions_angstrom": {"Ca": [[9.882, 6.285, 4.283], [7.616, 1.471, 5.119], [2.643, 4.083, 8.158], [7.226, 8.579, 10.504], [6.763, 10.648, 2.247], [0.962, 7.829, 0.846], [10.646, 10.261, 9.434], [3.686, 10.553, 7.55], [7.622, 2.19, 0.312], [3.509, 10.069, 0.871], [10.4, 1.047, 2.56], [5.946, 3.488, 8.027], [9.957, 6.442, 8.915], [9.521, 3.83, 6.729], [4.165, 2.561, 2.763], [2.544, 10.618, 4.376], [1.001, 4.185, 1.725], [7.895, 9.189, 6.617], [3.719, 5.822, 0.117], [3.192, 7.073, 3.365], [1.361, 6.641, 6.466], [6.507, 5.53, 5.037]], "N": [[9.312, 1.658, 9.382], [3.632, 6.398, 5.7], [0.461, 2.1, 6.165], [1.151, 10.767, 7.284], [9.329, 6.809, 0.422], [4.659, 3.771, 5.984], [0.155, 10.456, 4.498], [5.591, 1.806, 9.624], [7.597, 8.272, 2.241], [3.069, 8.013, 10.362], [5.481, 3.301, 1.07], [3.364, 8.148, 7.843], [10.283, 8.126, 2.751], [9.626, 4.614, 2.294], [9.262, 0.22, 6.75], [5.033, 9.853, 9.39], [8.276, 1.957, 2.761], [3.115, 1.931, 7.362], [1.137, 2.315, 9.099], [5.715, 6.178, 1.129], [3.158, 2.076, 0.49], [5.258, 0.968, 5.758], [5.68, 7.377, 3.697], [4.111, 9.321, 5.456], [10.192, 4.338, 10.302], [6.865, 9.903, 4.543]], "O": [[7.298, 0.03, 8.401], [10.246, 5.854, 6.675], [3.618, 4.662, 3.577], [9.448, 9.416, 0.477], [1.938, 4.301, 5.579], [7.709, 4.513, 0.379], [0.347, 2.071, 0.531], [2.059, 6.1, 1.581], [5.249, 8.815, 1.313], [5.519, 7.123, 9.267], [0.604, 8.203, 9.059], [7.919, 7.739, 8.43], [1.668, 10.815, 10.534], [4.223, 4.044, 9.633], [8.095, 7.473, 4.983], [1.854, 6.039, 8.734], [0.828, 2.752, 3.483], [7.791, 2.418, 7.239], [4.633, 0.12, 3.276], [5.844, 7.707, 6.776], [6.97, 10.859, 0.095], [1.107, 7.781, 4.664], [6.928, 5.42, 7.524], [1.837, 9.311, 2.646], [8.578, 3.927, 4.757], [6.982, 4.479, 2.927], [2.906, 2.021, 4.74]], "Si": [[5.245, 10.432, 4.773], [0.514, 8.937, 3.671], [1.486, 1.538, 7.542], [10.495, 2.728, 9.943], [4.367, 8.348, 9.297], [9.249, 5.126, 0.685], [4.099, 2.155, 6.002], [8.47, 3.627, 3.126], [1.766, 1.541, 10.607], [9.178, 8.146, 1.513], [6.596, 6.892, 8.015], [2.113, 7.622, 8.995], [8.488, 1.142, 7.986], [1.434, 2.822, 4.951], [3.569, 4.806, 5.18], [4.578, 2.753, 10.616], [7.109, 8.28, 3.97], [10.825, 0.252, 6.079], [6.375, 4.684, 1.386], [4.222, 7.854, 6.308], [6.12, 0.236, 9.598], [5.956, 7.538, 2.031]]}}, "structure_relaxed_by_dft": {"cubic_cell_side_angstrom": 10.866, "positions_angstrom": {"Ca": [[9.881, 6.273, 4.279], [7.619, 1.468, 5.117], [2.642, 4.093, 8.112], [7.224, 8.554, 10.501], [6.756, 10.628, 2.25], [0.959, 7.854, 0.838], [10.62, 10.246, 9.424], [3.687, 10.541, 7.529], [7.609, 2.195, 0.303], [3.502, 10.067, 0.865], [10.381, 1.034, 2.549], [5.93, 3.459, 8.004], [9.949, 6.447, 8.912], [9.476, 3.858, 6.744], [4.193, 2.564, 2.78], [2.555, 10.608, 4.349], [1.0, 4.184, 1.741], [7.907, 9.169, 6.625], [3.699, 5.799, 0.111], [3.182, 7.074, 3.347], [1.365, 6.661, 6.461], [6.501, 5.524, 5.037]], "N": [[9.305, 1.658, 9.373], [3.628, 6.39, 5.683], [0.456, 2.1, 6.167], [1.156, 10.75, 7.287], [9.317, 6.813, 0.417], [4.649, 3.771, 5.959], [0.161, 10.449, 4.493], [5.592, 1.799, 9.612], [7.589, 8.266, 2.241], [3.066, 8.006, 10.356], [5.468, 3.305, 1.061], [3.364, 8.136, 7.828], [10.278, 8.109, 2.755], [9.606, 4.621, 2.299], [9.257, 0.213, 6.744], [5.034, 9.841, 9.375], [8.252, 1.956, 2.755], [3.12, 1.928, 7.354], [1.145, 2.321, 9.093], [5.694, 6.179, 1.122], [3.161, 2.057, 0.497], [5.261, 0.976, 5.747], [5.671, 7.376, 3.702], [4.117, 9.312, 5.456], [10.179, 4.341, 10.3], [6.876, 9.892, 4.553]], "O": [[7.302, 0.014, 8.396], [10.246, 5.865, 6.672], [3.586, 4.655, 3.553], [9.459, 9.418, 0.489], [1.927, 4.3, 5.57], [7.696, 4.515, 0.387], [0.347, 2.073, 0.538], [2.039, 6.111, 1.572], [5.237, 8.813, 1.308], [5.517, 7.107, 9.258], [0.603, 8.197, 9.058], [7.92, 7.719, 8.429], [1.655, 10.797, 10.521], [4.199, 4.026, 9.61], [8.091, 7.451, 4.979], [1.855, 6.032, 8.731], [0.801, 2.738, 3.48], [7.779, 2.405, 7.23], [4.641, 0.121, 3.275], [5.85, 7.675, 6.765], [6.97, 10.84, 0.1], [1.13, 7.783, 4.651], [6.939, 5.388, 7.527], [1.838, 9.314, 2.631], [8.556, 3.929, 4.758], [6.956, 4.472, 2.93], [2.893, 2.018, 4.729]], "Si": [[5.255, 10.422, 4.777], [0.51, 8.937, 3.666], [1.489, 1.536, 7.539], [10.488, 2.731, 9.935], [4.365, 8.337, 9.292], [9.236, 5.131, 0.688], [4.093, 2.154, 5.987], [8.45, 3.629, 3.122], [1.767, 1.539, 10.595], [9.173, 8.139, 1.519], [6.599, 6.867, 8.01], [2.118, 7.618, 8.989], [8.486, 1.133, 7.979], [1.416, 2.817, 4.948], [3.555, 4.804, 5.16], [4.57, 2.74, 10.602], [7.106, 8.27, 3.972], [10.823, 0.25, 6.078], [6.357, 4.687, 1.384], [4.226, 7.839, 6.294], [6.122, 0.229, 9.589], [5.941, 7.534, 2.034]]}}, "run_times": ["melt and quench on the learned potential PET-MAD-S 1.6 (with VASP's single points, to correct its pressure), 6 runs (97 to 100 atoms): 4,120 to 7,475 s each on 4 vCPUs (AMD EPYC, Intel Xeon).", "r²SCAN+rVV10 relaxation in VASP, 6 runs (97 to 100 atoms): 238 to 3,129 s each on 16 vCPUs (AMD EPYC, Intel Xeon).", "r²SCAN response to a field in VASP, 4 runs (97 to 100 atoms): 691 to 1,598 s each on 16 vCPUs (AMD EPYC, Intel Xeon).", "r²SCAN+rVV10 force constants in VASP, 4 runs (97 to 100 atoms): 441 to 959 s each on 16 vCPUs (AMD EPYC).", "r²SCAN+rVV10 elastic constants in VASP, 6 runs (97 to 100 atoms): 579 to 1,078 s each on 16 vCPUs (AMD EPYC, Intel Xeon).", "HSE06 levels in VASP, 4 runs (97 to 100 atoms): 118 to 286 s each on 16 vCPUs (AMD EPYC).", "r²SCAN optical spectrum in VASP, 4 runs (97 to 100 atoms): 553 to 842 s each on 16 vCPUs (AMD EPYC, Intel Xeon)."]}